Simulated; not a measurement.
{"formula": "RbZn2F6", "space_group": "P-31m", "property": "orbital make-up of the electronic states", "method": {"name": "r²SCAN, with Löwdin's projections of the states", "program": "our DFT code", "known_error": "In our tests on 61 crystals, our DFT code and VASP agreed within 0.05 eV on a centre and 1 point on a share nine times in ten, but another choice of orbitals often changes a share by 10 to 60% of itself, and typically moves a centre by 0.1 eV, or by 0.3 for an early metal's d and 0.7 for a metal's p."}, "notes": ["Our DFT code projects the states on free atoms' orbitals, made orthogonal by Löwdin's method, and our own script averages over energy, so counts and shares are approximate.", "A shell's centre is the mean energy of the middle 80% of its filled states, over all its element's atoms, and its marks are the means around their 10% and 90% points. Its count includes its share of the bonds, so a formally empty shell has one too.", "What a shell has below the lowest energy that is counted, as in the 2s bands of N, O and F, is left out, so its count can be short.", "In our tests against measurement (in arXiv:1505.05245 and arXiv:2007.11150), r²SCAN put the d states of Zn and Cd 1.6 to 3.2 eV too high.", "Energies are from the Fermi level, and states are counted down to −12 eV, or −17 for Rb 4p and Zn 3d. A shell may have gaps between its marks, so its centre is a mean and needn't be a level. Weight in a distant band can pull a mark far out, and the centre too.", "Densities of states are of both spins, and are converged to about 5%, except beside narrow peaks and in dips. Those at the Fermi level are averaged over about 0.1 eV, so beside a steep edge they take in its tail.", "The empty d shell of Rb isn't projected on, though those of Ca, Sr and Ba are. So the other atoms' figures take in part of that weight, and can read up to about a fifth higher than they would beside one of those three.", "The rest of the states lies in shells that aren't named, such as most elements' outer s, or in no orbital, as between the atoms. Most metals' empty p shells aren't projected on, so their neighbours' counts and shares take in part of that weight.", "These states are calculated without spin–orbit coupling, which would split Rb 4p.", "The remaining notes are on the crystal's structure and ground state.", "Without a U, r²SCAN can turn an insulating oxide or halide with moments into a metal.", "r²SCAN can give a metal moments that are too large, or that the real one lacks, and can choose the wrong order."], "caution": "The crystal's structure or ground state is in some doubt; see the notes after the results.", "structure": {"cell": {"a": 5.289, "c": 6.062}, "sites": [["Rb", "1a", 0, 0, 0], ["Zn", "2d", "1/3", "2/3", 0.5], ["F", "6k", 0.3888, 0, 0.3174]], "relaxed_in": "r²SCAN", "starting_structure": "a calculated one from the Alexandria database"}, "values": {"filled_shells": {"Rb 4p": {"electrons_per_atom": 6.0, "centre_eV": -6.98, "lower_mark_eV": -7.0, "upper_mark_eV": -6.6}, "Zn 3d": {"electrons_per_atom": 9.8, "centre_eV": -3.91, "lower_mark_eV": -5.0, "upper_mark_eV": -1.2}, "F 2p": {"electrons_per_atom": 5.7, "centre_eV": -2.27, "lower_mark_eV": -4.7, "upper_mark_eV": -0.7}}, "states_at_the_fermi_level_per_eV_per_atom": 0.44, "mean_states_per_eV_per_atom_in_ranges_from_the_fermi_level": {"−1.5 to 0 eV": 1.11, "−0.3 to 0 eV": 0.32, "0 to 0.3 eV": 0.37, "0 to 1.5 eV": 0.074}, "shares_at_the_fermi_level_percent": {"F 2p": 69, "Zn 3d": 30, "the rest": 1}, "states_at_the_fermi_level_per_eV_per_atom_of_its_element": {"Zn 3d": 0.59, "F 2p": 0.46}}, "ground_state": {"method": "r²SCAN", "program": "our DFT code", "energy_above_hull_meV_per_atom": 42, "magnetic_order": "ferromagnetic", "kind_of_order_is_decided_in_this_method": false}, "notes_on_the_results": {"notes": ["Within 1.5 eV of the Fermi level the density of states, per eV and atom and averaged over about 0.1 eV, is highest (3.82) at −1.45 eV. It stays above half of that from −1.68 to −1.27 eV, which reaches beyond those 1.5 eV. Within 1.5 eV of the Fermi level it is lowest (0.000) at the upper end of that range.", "The remaining notes are on the crystal's structure and ground state.", "The crystal lies 42 meV per atom above another structure of this formula, one built by analogy with a form of RbFe₂F₆, in space group Pnma.", "The magnetic order is undecided, since the lowest states are too close to rank with confidence.", "The Zn ions lie on a symmetry axis and, by a rough count from the net moment, may have their d level partly filled. Uniform strains that split it led to no clearly lower state, but no run started from a Jahn–Teller distortion that alternates from ion to ion. So r²SCAN could have missed a gap that needs such a distortion, or an order of the orbitals or charges."]}, "run_times": {"this_property": ["Our DFT code, r²SCAN single point with density of states (9 atoms, 384 k-points, 2,156-point k-mesh for the density of states, spin-polarised): 41 s on 16 vCPUs (Intel Xeon)."]}}